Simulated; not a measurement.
{"formula": "BOF", "space_group": "Cm", "property": "band gap under pressure", "method": {"name": "r²SCAN+rVV10, from cells of slightly less and more volume with the shape and atoms relaxed, at 0 K", "program": "dft", "known_error": "In our tests of r²SCAN on nine mostly stiff crystals without moments, the gap's dE/d ln V was on average 1.0 eV from the measured one and its dE/dP 7 meV per GPa, though a soft crystal's error per GPa can be many times that."}, "notes": ["Its molecules, chains or layers are only weakly bound to one another, so the modulus, and any slope per GPa, is rough.", "The remaining notes are on the crystal's structure and ground state.", "The gap in r²SCAN+rVV10 is typically 20 to 30% too narrow, by our tests."], "caution": "Some of these results are doubtful; see the notes after them.", "structure": {"cell": {"a": 7.909, "b": 2.399, "c": 3.489, "beta": 95.72}, "sites": [["B", "2a", 0, 0, 0], ["O", "2a", 0.435, 0, 0.8631], ["F", "2a", 0.1293, 0, 0.2742]], "relaxed_in": "r²SCAN+rVV10", "starting_structure": "a calculated one from the Alexandria database"}, "values": {"gap_slope_with_pressure_meV_per_GPa": null, "gap_slope_with_log_volume_eV": null, "least_direct_gap_slope_with_log_volume_eV": 0.43, "hydrostatic_bulk_modulus_GPa": 17.9}, "ground_state": {"method": "r²SCAN+rVV10", "program": "dft", "energy_above_hull_meV_per_atom": 81, "band_gap_eV": 7.89, "magnetic_order": "none"}, "notes_on_the_results": {"notes": ["With 2% less and more volume (steps of 0.02 in ln V), and the shape and atoms relaxed, the pressure changes by +0.39 and −0.32 GPa, which is a bulk modulus of 17.9 GPa. Each 1% of volume changes a by 0.46%, b by 0.03% and c by 0.50%, and the angles too.", "The r²SCAN+rVV10 gap changes by −9 meV when squeezed and by −26 meV when stretched. Those make no single slope, as the bottom of the conduction bands moves to another k-point when stretched. The squeezed side alone gives a dE/d ln V of 0.43 eV and the stretched side −1.30, and neither counts as a result.", "The least direct gap changes by −9 meV when squeezed and by +9 meV when stretched, so its dE/d ln V is 0.43 eV and its dE/dP is −23.9 meV per GPa.", "In this method a strain lowers the structure's energy, so it is mechanically unstable, and these results are for it with its symmetry kept.", "A slope of under 1 eV in the volume is within the method's error, so even its sign is unsure.", "The remaining notes are on the crystal's structure and ground state.", "The crystal lies 81 meV per atom above another structure of this formula, one from our own calculations in space group Pbca, whose strongest bonds, judged by their lengths, form layers."]}, "run_times": {"this_property": ["r²SCAN+rVV10 relaxation in a fixed cell, 9 runs (3 atoms, 1,200 k-points): from 4 s (1 step) to 10 s (5 steps) on 16 vCPUs (AMD EPYC), summing to 64 s.", "r²SCAN+rVV10 single point with band energies, 3 runs (3 atoms, 288 k-points): from 6 s (bands at 164 k-points) to 7 s (bands at 174 k-points) on 4 vCPUs (AMD EPYC), summing to 20 s.", "Together these used 18 vCPU-minutes."]}}